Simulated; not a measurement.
{"title": "PH₂* → PH* + H*, at neighbouring atoms of two dimers in one row (Si–PH₂ and Si–H) on Si(001)-2×1", "sort": "decomposition of an adsorbed fragment", "process": "epitaxy on Si from the vapour, or its doping, pretreatment or contamination", "equation": "PH₂* → PH* + H*", "surface": "Si(001)-2×1: rows of dimers, eight to a cell. It is clean but for the reacting site. The site is neighbouring atoms of two dimers in one row (Si and Si), of which the first bears PH₂ and the second H. In the equation, * marks a group on the surface.", "series": [{"series": "decomposition of an adsorbed fragment, as the site changes (reaction: PH₂* → PH* + H*; crystal: Si; face: (001)-2×1; cover of the other sites: none; other atom's group: H)", "what_changes": "the site", "here": "at neighbouring atoms of two dimers in one row (Si–PH₂ and Si–H)"}, {"series": "decomposition of an adsorbed fragment, as the reaction changes (crystal: Si; face: (001)-2×1; cover of the other sites: none; site: neighbouring atoms of two dimers in one row; other atom's group: H)", "what_changes": "the reaction", "here": "PH₂* → PH* + H*, at neighbouring atoms of two dimers in one row (Si–PH₂ and Si–H)"}, {"series": "decomposition of an adsorbed fragment, as the crystal changes (reaction: PH₂* → PH* + H*; face: (001)-2×1; cover of the other sites: none; site: neighbouring atoms of two dimers in one row; other atom's group: H)", "what_changes": "the crystal", "here": "Si, at neighbouring atoms of two dimers in one row (Si–PH₂ and Si–H)"}], "method": {"slab": "The slab has 7 atomic layers, and was built at the bulk's r²SCAN+rVV10 lattice constants. Its lowest two layers are held, as is the underside's ending of H. The top's reconstruction and cover were chosen, and weren't tested against others. For this record DFT relaxed all but the 64 held atoms of the slab's 148 (Si₁₁₂PH₃₅), in a periodic cell of 15.37 by 15.37 Å at 90° (2.36 nm²) that is 25 Å high.", "dft": "Plane-wave PAW DFT in our DFT code, with a cutoff of 510 eV (around which the plane waves fade out), the single k-point (0.25, 0.25), Gaussian smearing of 0.02 eV and a dipole correction. Structures were converged on r²SCAN+rVV10's own forces, to 0.03 eV/Å unless a doubt says otherwise, by our optimiser, in which a learned potential only chooses the next point. Each energy is then a single point with a search for lower electronic states, magnetic ones included. The values in HSE06-D3(BJ), rev-vdW-DF2 and RPBE are such single points on r²SCAN+rVV10's structures, and not those methods' own minima or saddles. RPBE has no dispersion term, so can put a state that dispersion binds, as it does a large adsorbed molecule, far too high.", "search": "Paths were searched with the potential PET-MAD (PET-MAD-S 1.6, learned from r²SCAN without spin), with D3(BJ) added. From 13 choices of reacting atoms it relaxed 112 poses with the bonds half made, tried to climb from 16 of them to saddles, and drove the bonds from 10 other starts, and found 12 paths, repeats included. The choices were of these sorts: the group's H moves to a surface Si atom that is bonded to its site, and its P atom bonds to a surface Si atom that is bonded to its site; the group's H moves to a surface Si atom that is bonded to its site, and its P atom bonds to a surface Si atom that is two bonds from its site; the group's H moves to a surface Si atom that is bonded to its site, and its P atom bonds to a surface Si atom that is three or more bonds from its site; the group's H moves to a surface Si atom that is two bonds from its site, and its P atom bonds to a surface Si atom that is bonded to its site; the group's H moves to a surface Si atom that is two bonds from its site, and its P atom bonds to a surface Si atom that is three or more bonds from its site; the group's H moves to a surface Si atom that is three or more bonds from its site, and its P atom bonds to a surface Si atom that is bonded to its site; the group's H moves to a surface Si atom that is three or more bonds from its site, and its P atom bonds to a surface Si atom that is two bonds from its site; the group's H moves to a surface Si atom that is three or more bonds from its site, and its P atom bonds to a surface Si atom that is three or more bonds from its site. 6 of the lowest paths were then tried in DFT. The record gives one that runs downhill from the gas if there is one, and otherwise the lowest, preferring those without side reactions. Each saddle has a negative curvature in DFT, and was followed down on both sides. A lower path, or another reaction altogether, may exist.", "zero_point_terms": "They are harmonic, from the vibrations of 11 atoms at and around the reacting bonds, with all the others held. Each is for r²SCAN+rVV10's own states, and needn't suit a method whose value is between others."}, "known_errors": ["This sort of step missed our check against measurements. Against a barrier that we estimated from the measured lifetime of SiH₃ on Si(001) and an assumed prefactor, with zero-point terms added and the lowest of our mechanisms, r²SCAN+rVV10 was 0.34 eV too low (36% of its size). On the same structures the error was 0.34 eV (37%) in HSE06-D3(BJ), 0.53 eV (56%) in rev-vdW-DF2, 0.40 eV (43%) in RPBE.", "In 94 random steps of this kind, a second search with two to four times the tries found a path more than 0.1 eV lower, or one with no barrier, in 6, where barriers averaged 1.0 eV. Six slower ones hadn't ended, and neither search can find a mechanism that wasn't among its routes.", "On our structures, mostly of non-metals, VASP's single points repeated 133 of r²SCAN+rVV10's barriers to 0.008 eV on average (1% of their mean size), and 159 reaction energies to 0.012 eV (1%). A finer k-mesh moved such values by under 0.01 eV on average (under 1%), and by 0.17 eV at most.", "Energies are electronic ones, extrapolated to no smearing, with no zero-point, thermal or entropy terms and no spin–orbit coupling. They hold for this slab and coverage, and the slab's size wasn't varied for this case."], "reacting_bonds": {"site_and_mechanism": "the group's H moves to a surface Si atom that is three or more bonds from its site, and its P atom bonds to a surface Si atom that is bonded to its site", "bonds_to_form": ["H148–Si16", "P146–Si12"], "bonds_to_break": ["P146–H148"]}, "outcome": "Two saddles were found on the path.", "values": [{"quantity": "barrier", "definition": "The energy of saddle 2 less that of the surface before the step. It's the path's largest rise from a minimum to a later saddle.", "eV": {"r²SCAN+rVV10": 0.73, "HSE06-D3(BJ)": 0.8, "rev-vdW-DF2": 0.6, "RPBE": 0.72}, "agreement": "The slab's 3 methods with dispersion span 0.20 eV, or 27% of r²SCAN+rVV10's value.", "zero_point_term_to_add_eV": {"r²SCAN+rVV10": -0.1}}, {"quantity": "reverse barrier", "definition": "The energy of saddle 2 less that of the path's end. It's the largest such rise on the way back from the path's end.", "eV": {"r²SCAN+rVV10": 1.88, "HSE06-D3(BJ)": 1.87, "rev-vdW-DF2": 1.75, "RPBE": 1.81}, "agreement": "The slab's 3 methods with dispersion span 0.13 eV, or 7% of r²SCAN+rVV10's value.", "zero_point_term_to_add_eV": {"r²SCAN+rVV10": -0.1}}, {"quantity": "reaction energy", "definition": "The energy of the path's end less that of the surface before the step. It's negative where the step releases energy. The product is the minimum in which this path ends, and may not be the lowest.", "eV": {"r²SCAN+rVV10": -1.15, "HSE06-D3(BJ)": -1.07, "rev-vdW-DF2": -1.15, "RPBE": -1.09}, "agreement": "The slab's 3 methods with dispersion agree on the sign, and span 0.08 eV, or 7% of r²SCAN+rVV10's value. RPBE, without dispersion, has the same sign as r²SCAN+rVV10.", "zero_point_term_to_add_eV": {"r²SCAN+rVV10": 0.01}}], "rate_constants": {"about": "log₁₀ of rates in s⁻¹ over one saddle at one site, by harmonic transition-state theory. Each takes its method's energies, and r²SCAN+rVV10's quantum vibrations of the atoms that the zero-point terms cover, with those under 50 cm⁻¹ raised to that. The spread is that of the methods with dispersion. It isn't the whole error, since tunnelling, other paths, anharmonic motion and the other atoms' entropy are left out. None is given where a barrier is too low for the theory, or from a molecule that the method binds by under 3kT. They haven't been checked against measurements, and aren't rates of growth or etching.", "tables": [{"of": "From the surface before the step over saddle 2.", "rates": [{"celsius": 400, "log10_per_second": {"r²SCAN+rVV10": 7.1, "HSE06-D3(BJ)": 6.5, "rev-vdW-DF2": 8.1, "RPBE": 7.1}, "spread_in_decades": 1.6}, {"celsius": 600, "log10_per_second": {"r²SCAN+rVV10": 8.2, "HSE06-D3(BJ)": 7.8, "rev-vdW-DF2": 9.0, "RPBE": 8.2}, "spread_in_decades": 1.2}, {"celsius": 800, "log10_per_second": {"r²SCAN+rVV10": 8.9, "HSE06-D3(BJ)": 8.6, "rev-vdW-DF2": 9.5, "RPBE": 8.9}, "spread_in_decades": 0.9}, {"celsius": 1000, "log10_per_second": {"r²SCAN+rVV10": 9.4, "HSE06-D3(BJ)": 9.1, "rev-vdW-DF2": 9.9, "RPBE": 9.4}, "spread_in_decades": 0.8}]}, {"of": "Backwards from the path's end over saddle 2.", "rates": [{"celsius": 400, "log10_per_second": {"r²SCAN+rVV10": -0.5, "HSE06-D3(BJ)": -0.4, "rev-vdW-DF2": 0.5, "RPBE": 0.0}, "spread_in_decades": 1.0}, {"celsius": 600, "log10_per_second": {"r²SCAN+rVV10": 2.7, "HSE06-D3(BJ)": 2.7, "rev-vdW-DF2": 3.4, "RPBE": 3.1}, "spread_in_decades": 0.7}, {"celsius": 800, "log10_per_second": {"r²SCAN+rVV10": 4.6, "HSE06-D3(BJ)": 4.7, "rev-vdW-DF2": 5.3, "RPBE": 5.0}, "spread_in_decades": 0.7}, {"celsius": 1000, "log10_per_second": {"r²SCAN+rVV10": 6.0, "HSE06-D3(BJ)": 6.0, "rev-vdW-DF2": 6.5, "RPBE": 6.3}, "spread_in_decades": 0.5}]}]}, "notes": ["A separate search over sites and conformers found no product of this equation alone that lies more than 0.05 eV below this path's.", "HSE06-D3(BJ)'s values are less sure, since the program warned of the surface before the step, saddle 1, saddle 2 and the path's end (dispersion reference change)."], "states": {"about": "All of these are r²SCAN+rVV10's, unless a key names another method. An atom's number is its place in the cell, and a bonded neighbour is any atom within about 1.3 times the sum of the covalent radii, which at a saddle can be a mere contact. Energies count from the surface before the step, with any arriving gas far away. An imaginary wavenumber is from DFT's curvature along a direction that the optimiser's model gave, so its size is a lower limit. Stiff vibrations are the harmonic ones above 1300 cm⁻¹, of the atoms around the reacting bonds alone. Bader's charges are left out where their basins were doubtful, and on a slab with covalent bonds between like atoms, where their signs can mislead. Löwdin's are on another scale, and are too positive by the electrons that their orbitals miss, as their mean shows. Atoms' moments are Hirshfeld's. A slab's gap and edges are those of the whole thin slab at its k-points, surface states and underside included, so they aren't the material's own. Those points omit Γ, so they can overstate even the slab's gap, and serve only to compare states. The dipole is the whole cell's, and is positive where its positive end is on top.", "in_order": [{"state": "the surface before the step", "is": "a minimum", "energy_eV": 0.0, "lengths_Å": {"H148–Si16": 6.43, "P146–Si12": 3.84, "P146–H148": 1.42}, "stiff_vibrations_per_cm": [2171, 2338, 2360], "bonded_neighbours_Å": {"Si12": "Si24 2.34, Si28 2.35, Si11 2.40", "Si16": "Si28 2.34, Si32 2.34, Si15 2.39", "P146": "H148 1.42, H147 1.43, Si11 2.27", "H148": "P146 1.42"}, "loewdin_charges_e": {"Si12": 0.04, "Si16": 0.04, "P146": -0.01, "H148": 0.05, "mean of all atoms": 0.04}, "moments_muB": {"cell": 0.0, "Si16": -0.56, "Si12": 0.55}, "gap_eV": {"r²SCAN+rVV10": 0.57, "HSE06-D3(BJ)": 0.93}, "band_edges_from_the_vacuum_eV": {"r²SCAN+rVV10": {"highest_filled": -5.24, "lowest_empty": -4.66}, "HSE06-D3(BJ)": {"highest_filled": -5.39, "lowest_empty": -4.46}}, "dipole_e_Å": -0.24}, {"state": "the path's start", "is": "a minimum", "energy_eV": 0.01, "lengths_Å": {"H148–Si16": 4.71, "P146–Si12": 3.83, "P146–H148": 1.42}}, {"state": "saddle 1", "is": "a saddle", "energy_eV": 0.63, "lengths_Å": {"H148–Si16": 3.55, "P146–Si12": 2.7, "P146–H148": 1.41}, "angles_deg": {"P146–H148–Si16": 125, "H148–P146–Si12": 99}, "imaginary_wavenumber_per_cm": 145, "stiff_vibrations_per_cm": [2145, 2326, 2409], "bonded_neighbours_Å": {"Si12": "Si24 2.32, Si28 2.32, Si11 2.35, P146 2.70", "Si16": "Si28 2.36, Si32 2.38, Si15 2.43", "P146": "H148 1.41, H147 1.42, Si11 2.26, Si12 2.70", "H148": "P146 1.41"}, "loewdin_charges_e": {"Si12": 0.19, "Si16": -0.16, "P146": 0.08, "H148": 0.06, "mean of all atoms": 0.04}, "gap_eV": {"r²SCAN+rVV10": 0.44, "HSE06-D3(BJ)": 0.76}, "dipole_e_Å": -0.11}, {"state": "intermediate 1", "is": "a minimum", "energy_eV": 0.45, "lengths_Å": {"H148–Si16": 3.58, "P146–Si12": 2.29, "P146–H148": 1.41}}, {"state": "saddle 2", "is": "a saddle", "energy_eV": 0.73, "lengths_Å": {"H148–Si16": 2.01, "P146–Si12": 2.24, "P146–H148": 1.62}, "angles_deg": {"P146–H148–Si16": 141, "H148–P146–Si12": 97}, "imaginary_wavenumber_per_cm": 599, "stiff_vibrations_per_cm": [2146, 2362], "bonded_neighbours_Å": {"Si12": "P146 2.24, Si24 2.33, Si28 2.34, Si11 2.35", "Si16": "Si28 2.36, Si15 2.41, Si32 2.42", "P146": "H147 1.42, H148 1.62, Si12 2.24, Si11 2.32", "H148": "P146 1.62"}, "loewdin_charges_e": {"Si12": 0.1, "Si16": -0.13, "P146": 0.16, "H148": 0.03, "mean of all atoms": 0.04}, "gap_eV": {"r²SCAN+rVV10": 0.56, "HSE06-D3(BJ)": 0.9}, "dipole_e_Å": -0.01}, {"state": "the path's end", "is": "a minimum", "energy_eV": -1.15, "lengths_Å": {"H148–Si16": 1.49, "P146–Si12": 2.28, "P146–H148": 4.17}, "stiff_vibrations_per_cm": [2166, 2172, 2325], "bonded_neighbours_Å": {"Si12": "P146 2.28, Si24 2.33, Si28 2.34, Si11 2.36", "Si16": "H148 1.49, Si28 2.35, Si32 2.36, Si15 2.40", "P146": "H147 1.43, Si12 2.28, Si11 2.29", "H148": "Si16 1.49"}, "loewdin_charges_e": {"Si12": 0.1, "Si16": 0.16, "P146": -0.04, "H148": -0.03, "mean of all atoms": 0.04}, "gap_eV": {"r²SCAN+rVV10": 0.64, "HSE06-D3(BJ)": 1.02}, "dipole_e_Å": -0.22}]}, "structures": {"about": "Positions in Å of the reacting groups and the atoms that hold them, with the vacuum along +z. The slab is periodic in its plane, so two bonded atoms may be printed a cell apart. The minima and saddles are r²SCAN+rVV10's.", "the path's start": "Si11 8.35 7.67 15.00; Si12 10.76 7.69 14.95; Si15 8.43 11.52 14.99; Si16 10.82 11.55 14.92; Si24 11.44 5.80 13.76; Si28 11.45 9.61 13.78; Si32 11.42 13.52 13.80; P146 7.61 7.54 17.14; H147 6.25 7.72 16.77; H148 7.81 8.92 17.41", "saddle 1": "Si11 8.35 7.70 14.82; Si12 10.69 7.76 14.52; Si15 8.52 11.56 15.04; Si16 10.93 11.59 15.28; Si24 11.46 5.73 13.70; Si28 11.46 9.83 13.81; Si32 11.40 13.42 13.83; P146 9.33 7.67 16.86; H147 8.49 7.21 17.91; H148 9.28 9.06 17.14", "saddle 2": "Si11 8.46 7.74 14.78; Si12 10.81 7.74 14.67; Si15 8.45 11.52 14.99; Si16 10.85 11.42 15.23; Si24 11.46 5.70 13.76; Si28 11.41 9.76 13.66; Si32 11.40 13.37 13.91; P146 9.80 8.44 16.54; H147 9.98 7.78 17.79; H148 10.39 9.95 16.52", "the path's end": "Si11 8.40 7.67 14.85; Si12 10.75 7.69 14.85; Si15 8.43 11.55 15.03; Si16 10.84 11.56 15.02; Si24 11.44 5.75 13.76; Si28 11.42 9.65 13.77; Si32 11.40 13.50 13.80; P146 9.58 7.80 16.80; H147 9.56 6.38 16.99; H148 11.36 11.55 16.41"}, "run_times": ["relaxations with the learned potential PET-MAD and D3(BJ) (148 atoms): 67 s on 8 vCPUs (AMD EPYC).", "r²SCAN+rVV10 relaxation in our DFT code, with the learned potential PET-MAD choosing the steps, 9 runs (148 atoms): 148 to 526 s each on 16 vCPUs (AMD EPYC, Intel Xeon).", "r²SCAN+rVV10 single point in our DFT code, with a search for lower electronic states, 14 runs (148 atoms): 222 to 1,038 s each on 16 vCPUs (AMD EPYC, Intel Xeon).", "search for the step's paths with the learned potential PET-MAD and D3(BJ) (148 atoms): 4,397 s on 16 vCPUs (AMD EPYC).", "r²SCAN+rVV10 search for saddles and their ends in our DFT code, with the learned potential PET-MAD choosing the steps (148 atoms): 5,786 s on 16 vCPUs (AMD EPYC).", "rev-vdW-DF2 single point in our DFT code, with a search for lower electronic states (148 atoms): 176 s on 16 vCPUs (AMD EPYC).", "RPBE single point in our DFT code, with a search for lower electronic states (148 atoms): 95 s on 16 vCPUs (AMD EPYC).", "HSE06-D3(BJ) single point in our DFT code, with a search for lower electronic states (148 atoms): 21 s on one H100.", "rev-vdW-DF2 single points on 3 structures in our DFT code, with a search for lower electronic states (148 atoms): 447 s on 16 vCPUs (Intel Xeon).", "RPBE single points on 3 structures in our DFT code, with a search for lower electronic states (148 atoms): 349 s on 16 vCPUs (Intel Xeon).", "HSE06-D3(BJ) single points on 3 structures in our DFT code, with a search for lower electronic states (148 atoms): 1,950 s on 16 vCPUs (AMD EPYC).", "r²SCAN+rVV10 force constants by finite differences in our DFT code, 4 runs (148 atoms): 996 to 2,074 s each on 16 vCPUs (AMD EPYC, Intel Xeon).", "search for the lowest product with the learned potential PET-MAD and D3(BJ) (148 atoms): 624 s on 16 vCPUs (AMD EPYC)."]}